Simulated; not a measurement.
{"formula": "Mg2CdZn2Te5", "space_group": "I-4m2", "property": "point defect", "of": {"defect": "Li on Mg's site"}, "method": {"name": "r²SCAN+rVV10 supercell at one k-point, searched from several starting structures in PBEsol, corrected for its size, and set against HSE06's band edges", "program": "VASP 6.6.1, with our DFT code for the band edges and the permittivity, and pydefect 0.10.1 for the correction", "known_error": "Twenty-four acceptors' levels were 0.26 eV from measured ones on average, and mostly too deep, and localised holes were up to 0.8 eV too deep; formation energies were 0.5 eV off for Schottky and Frenkel pairs, nearly all in halides, and a like calculation of neutral oxygen vacancies was 0.8 eV off."}, "notes": ["Charges from +1 to −1 were calculated, in a supercell of 50 atoms whose images lie 9.9 Å apart. There, at one mean-value k-point, away from Γ, VASP relaxed six defect structures with PBEsol, and then, with r²SCAN+rVV10, the best at each charge that the defect held. A relaxation stops, often at its first step in the second functional, once it is predicted to gain under 4 meV more in the first or 8 meV in the second, and that gain is counted. One that runs out of steps may have up to 50 meV left. The size correction (after Kumagai and Oba) uses a static permittivity of 8.8 to 9.2 by axis.", "The remaining notes are on the crystal's structure and ground state.", "The gap in r²SCAN+rVV10 is typically 20 to 30% too narrow, by our tests.", "With spin–orbit coupling a gap in r²SCAN+rVV10 is usually too narrow, so it needn't be nearer the real one than the gap without."], "caution": "Some of these results are doubtful; see the notes after them.", "structure": {"cell": {"a": 4.446, "c": 31.845}, "sites": [["Mg", "4e", 0, 0, 0.1979], ["Cd", "2a", 0, 0, 0], ["Zn", "4e", 0, 0, 0.4005], ["Te", "2c", 0, 0.5, 0.25], ["Te", "4f", 0, 0.5, 0.0538], ["Te", "4f", 0, 0.5, 0.6456]], "relaxed_in": "r²SCAN+rVV10", "starting_structure": "a calculated one, made by putting other elements into a structure from the Materials Project or the Crystallography Open Database and relaxing it with the learned potential PET-OMat"}, "values": {"host_band_gap_eV": 2.33, "stable_charges": [0, -1], "further_charges_may_be_stable": true, "transition_levels": [{"charges": "0/-1", "above_valence_band_eV": 0.2, "below_conduction_band_eV": 2.13}], "formation_energy_with_fermi_level_at_valence_band_top_eV": {"0": 0.99, "-1": 1.19}, "formation_energy_with_fermi_level_in_mid_gap_eV": 0.02, "growth_for_these_energies": {"favours_the_defect": "most", "chemical_potentials_from_elements_at_0_K_eV": {"Li": -1.72, "Mg": -1.97}, "in_equilibrium_with": ["the phases into which the crystal would decompose, in its place", "solid CdTe from the Materials Project", "solid ZnTe from the Materials Project", "solid Li₂Te from the Materials Project", "solid MgTe₂ from the Materials Project"]}, "unpaired_electrons": {"0": 1, "-1": 0}}, "ground_state": {"method": "r²SCAN+rVV10", "program": "our DFT code", "energy_above_hull_meV_per_atom": 15, "magnetic_order": "none"}, "notes_on_the_results": {"notes": ["Aligned by the mean electrostatic potential, HSE06's valence-band top lies 0.26 eV below r²SCAN+rVV10's, and its conduction-band bottom 0.17 eV above r²SCAN+rVV10's, whose gap is 1.90 eV with the supercell's settings. These values leave out spin–orbit coupling, which narrows the ground state's gap by 0.26 eV. Unless it is said below, a deep level stays put while those edges move, so its depth changes by that edge's shift.", "At the level (0/−1) the hole is localised on a single Te (one with 1 Li, 1 Mg and 2 Zn neighbours). Its energy is taken from the orbital that it empties, in the distorted cell with that orbital filled, since r²SCAN would spread it out, and moves with the valence-band top from r²SCAN to HSE06. In our tests holes that spread this far over their neighbours came out 0.2 to 0.3 eV too deep in a cell of the usual size. It isn't known whether the defect can turn positive, since no starting structure put a second hole into the first one's distortion.", "At a charge of −1, it has 4 Te at 2.71 Å, where Mg had 4 Te at 2.78 Å. At a charge of 0 the defect has the localised hole. 46% of its orbital is on one Te, with 20% in all on three more Te, up to 4.4 Å away. The first Te's 2 bonds to Zn, of 2.63 Å, lengthen by 0.05 Å, its bond to Li, of 2.71 Å, lengthens by 0.37 Å, and its bond to Mg, of 2.75 Å, lengthens by 0.07 Å. The Te moves 0.28 Å relative to those neighbours.", "These energies put the crystal 15 meV per atom above its competing phases of other formulas, which is within the functional's error, so it is taken as level with them, which narrows the chemical potentials' range or fixes them.", "The following capture's numbers are only for information, and aren't settled, since the carrier is loosely trapped, and in GaN such a one's emission came out 0.8 eV too low. At a charge of 0 the defect can capture an electron from the conduction-band bottom, which frees 2.13 eV. The atoms then move, by 3.7 amu^½ Å in mass-weighted distance, and give 0.30 eV to phonons, so the emission peaks at 1.83 eV. Of that relaxation, 0.06 eV is the correction for the cell's size, mostly for the ions' polarisation beyond it. The motion and its forces are only those within the cell. By the forces that set off that motion, the phonons' mean energy is 25 meV, and so the Huang–Rhys factor is 12. That makes the band 0.20 eV wide at half its height in the cold, and 0.31 eV at 300 K. The two states' parabolas cross 2.8 eV up, which is the classical barrier to capture without light. Any error in HSE06's gap passes into these energies.", "With the Fermi level less than 1.14 eV below the conduction-band bottom its energy is below zero, so it would form until it had pushed the Fermi level back.", "At a charge of 0 the hole is no deeper than so loose a carrier can come out too deep, so it may not be localised at all. Only the nearest neighbours are listed, so longer bonds may be left out."]}, "run_times": {"this_property": ["Our DFT code, r²SCAN single point, 2 runs (10 atoms): 8 s (25 k-points) and 16 s (144 k-points) on 4 vCPUs (AMD EPYC).", "Our DFT code, r²SCAN single point with band energies, 5 runs (10 atoms): from 8 s (25 k-points, bands at 6 k-points) to 22 s (25 k-points, bands at 49 k-points) on 4 vCPUs (AMD EPYC), summing to 61 s.", "Our DFT code, HSE06 single point with band energies (10 atoms, 25 k-points, bands at 1 k-point): 42 s on 16 vCPUs (AMD EPYC).", "Our DFT code, r²SCAN DFPT Γ-point phonons, permittivity and Born charges with their ground state (10 atoms, 49 k-points, 200-point k-mesh for the density and further k-points of its own for the field's response): 72 s on 16 vCPUs (AMD EPYC).", "pydefect, finite-size charge corrections, 11 runs: 2 to 3 s each on 4 vCPUs (AMD EPYC), summing to 28 s.", "Its runs, timed or not, include those on the perfect crystal, and any on an element, but not those behind its hull of competing phases."]}}